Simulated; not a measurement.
{"series": "A molecule breaks one of a surface atom's bonds (the etchant: H₂O; the proton's relay: H₂O; the surface: Si(110), with one H on each top Si atom; the site: 1; the atom's end groups: H; the atom's bonds to the solid: 3; the kind of bond: one to the solid)", "what_changes": "the bond", "about": "These values are gathered from the members' own records, and the series may have further members that aren't given here. A pair of members is compared in the methods that have both. The methods disagree on it if two put it in opposite orders, each by more than any stated margin, and it's otherwise too close to tell if one is within that margin. Signs are counted likewise. A percentage is null where the mean size is within the margin. Agreement between methods doesn't show that they're right.", "quantities": [{"quantity": "the adsorption energy, in eV", "methods_and_checks": ["Plane-wave PAW DFT on slabs in VASP 6.6.1, with no zero-point terms. A learned potential proposed the structures, r²SCAN+rVV10 converged them, and any other method is a single point on those. Where 17 saddles from the same search were set against experiments, mostly for small molecules on silicon and metals, r²SCAN+rVV10's energy from the gas was off by 0.38 eV on average (70% of their mean size), and too low in 16. Against seven measured activation energies of eliminations from silanes, halodisilanes and germanes in the gas, r²SCAN+rVV10 with zero-point terms was off by 0.18 eV on average (8%), and missed our mark on the changes between like reactions (0.28 eV off, or about 100% of their mean size). On those molecules ωB97M-V (7%) and CCSD(T) (5%) met our marks. The highest step of one atom's removal didn't predict the measured activation energies of eight whole etches of Si and SiO₂, and missed our mark. Three of those, all by halogens or their atoms, had a stage for which no path to a stable product was found, and the other five were off by 0.8 eV on average (about 80%). These checks, and any counts of repeated searches, are from calculations in our DFT code, another code. The quickest 26 of 28 steps that were searched afresh in both codes had the same sort of outcome, though in one a search found only a part of the path. Their r²SCAN+rVV10 barriers and other energies differed by a mean 0.018 eV (under 2%), and by at most 0.05 eV but for two reaction energies (0.13 and 0.28 eV), whose searches probably found different products. The other 2 weren't compared. RPBE has no dispersion term, so can put a state that dispersion binds, as it does a large adsorbed molecule, far too high. The methods' agreement is therefore also counted without it. A value “on a cluster” is a hybrid's on the slab, corrected to the named method on a cluster that is cut from it, and so isn't independent of that hybrid's."], "members": [{"member": "to *Si (a back bond)", "note": "Its own record lists a doubt. Its path starts with one bond already parted, for which no saddle was located.", "r²SCAN+rVV10": -0.54, "CCSD(T) on a cluster": -0.46, "HSE06-D3(BJ)": -0.49, "rev-vdW-DF2": -0.5, "RPBE": -0.07, "ωB97M-V on a cluster": -0.5}, {"member": "to *SiH (a chain bond)", "note": "Its own record lists a doubt.", "r²SCAN+rVV10": -0.53, "CCSD(T) on a cluster": -0.45, "HSE06-D3(BJ)": -0.49, "rev-vdW-DF2": -0.49, "RPBE": -0.09, "ωB97M-V on a cluster": -0.49}], "agreement": {"margin": 0.03, "all methods but CCSD(T) on a cluster and RPBE and ωB97M-V on a cluster": {"on_each_member's_sign": {"agree": 2, "disagree": 0}, "on_each_pair's_order": {"agree": 0, "disagree": 0, "too_close_to_tell": 1}}, "all methods": {"on_each_member's_sign": {"agree": 2, "disagree": 0}, "on_each_pair's_order": {"agree": 0, "disagree": 0, "too_close_to_tell": 1}}, "HSE06-D3(BJ) against r²SCAN+rVV10": {"on_each_member's_sign": {"agree": 2, "disagree": 0}, "on_each_pair's_order": {"agree": 0, "disagree": 0, "too_close_to_tell": 1}, "mean_difference": 0.045, "mean_absolute_difference_as_percent_of_the_mean_size": 8.4, "mean_absolute_difference_in_changes_between_members_as_percent_of_their_mean_size": null}, "rev-vdW-DF2 against r²SCAN+rVV10": {"on_each_member's_sign": {"agree": 2, "disagree": 0}, "on_each_pair's_order": {"agree": 0, "disagree": 0, "too_close_to_tell": 1}, "mean_difference": 0.04, "mean_absolute_difference_as_percent_of_the_mean_size": 7.5, "mean_absolute_difference_in_changes_between_members_as_percent_of_their_mean_size": null}, "CCSD(T) on a cluster against r²SCAN+rVV10": {"on_each_member's_sign": {"agree": 2, "disagree": 0}, "on_each_pair's_order": {"agree": 0, "disagree": 0, "too_close_to_tell": 1}, "mean_difference": 0.08, "mean_absolute_difference_as_percent_of_the_mean_size": 15.0, "mean_absolute_difference_in_changes_between_members_as_percent_of_their_mean_size": null}, "RPBE against r²SCAN+rVV10": {"on_each_member's_sign": {"agree": 2, "disagree": 0}, "on_each_pair's_order": {"agree": 0, "disagree": 0, "too_close_to_tell": 1}, "mean_difference": 0.455, "mean_absolute_difference_as_percent_of_the_mean_size": 85.0, "mean_absolute_difference_in_changes_between_members_as_percent_of_their_mean_size": null}, "ωB97M-V on a cluster against r²SCAN+rVV10": {"on_each_member's_sign": {"agree": 2, "disagree": 0}, "on_each_pair's_order": {"agree": 0, "disagree": 0, "too_close_to_tell": 1}, "mean_difference": 0.04, "mean_absolute_difference_as_percent_of_the_mean_size": 7.5, "mean_absolute_difference_in_changes_between_members_as_percent_of_their_mean_size": null}}}, {"quantity": "the reaction energy, in eV", "methods_and_checks": ["Plane-wave PAW DFT on slabs in VASP 6.6.1, with no zero-point terms. A learned potential proposed the structures, r²SCAN+rVV10 converged them, and any other method is a single point on those. Where 17 saddles from the same search were set against experiments, mostly for small molecules on silicon and metals, r²SCAN+rVV10's energy from the gas was off by 0.38 eV on average (70% of their mean size), and too low in 16. Against seven measured activation energies of eliminations from silanes, halodisilanes and germanes in the gas, r²SCAN+rVV10 with zero-point terms was off by 0.18 eV on average (8%), and missed our mark on the changes between like reactions (0.28 eV off, or about 100% of their mean size). On those molecules ωB97M-V (7%) and CCSD(T) (5%) met our marks. The highest step of one atom's removal didn't predict the measured activation energies of eight whole etches of Si and SiO₂, and missed our mark. Three of those, all by halogens or their atoms, had a stage for which no path to a stable product was found, and the other five were off by 0.8 eV on average (about 80%). These checks, and any counts of repeated searches, are from calculations in our DFT code, another code. The quickest 26 of 28 steps that were searched afresh in both codes had the same sort of outcome, though in one a search found only a part of the path. Their r²SCAN+rVV10 barriers and other energies differed by a mean 0.018 eV (under 2%), and by at most 0.05 eV but for two reaction energies (0.13 and 0.28 eV), whose searches probably found different products. The other 2 weren't compared. RPBE has no dispersion term, so can put a state that dispersion binds, as it does a large adsorbed molecule, far too high. The methods' agreement is therefore also counted without it. A value “on a cluster” is a hybrid's on the slab, corrected to the named method on a cluster that is cut from it, and so isn't independent of that hybrid's."], "members": [{"member": "to *Si (a back bond)", "note": "Its own record lists a doubt. It's to the lowest product found. The path's own is -0.21 eV in r²SCAN+rVV10.", "r²SCAN+rVV10": -0.28, "HSE06-D3(BJ)": -0.1, "rev-vdW-DF2": -0.23, "RPBE": 0.05}, {"member": "to *SiH (a chain bond)", "note": "Its own record lists a doubt.", "r²SCAN+rVV10": 0.21, "CCSD(T) on a cluster": 0.25, "HSE06-D3(BJ)": 0.32, "rev-vdW-DF2": 0.28, "RPBE": 0.8, "ωB97M-V on a cluster": 0.14}], "agreement": {"margin": 0.03, "all methods but RPBE and CCSD(T) on a cluster and ωB97M-V on a cluster": {"on_each_member's_sign": {"agree": 2, "disagree": 0}, "on_each_pair's_order": {"agree": 1, "disagree": 0}}, "all methods": {"on_each_member's_sign": {"agree": 1, "disagree": 1}, "on_each_pair's_order": {"agree": 1, "disagree": 0}}, "HSE06-D3(BJ) against r²SCAN+rVV10": {"on_each_member's_sign": {"agree": 2, "disagree": 0}, "on_each_pair's_order": {"agree": 1, "disagree": 0}, "mean_difference": 0.145, "mean_absolute_difference_as_percent_of_the_mean_size": 59.2, "mean_absolute_difference_in_changes_between_members_as_percent_of_their_mean_size": 14.3}, "rev-vdW-DF2 against r²SCAN+rVV10": {"on_each_member's_sign": {"agree": 2, "disagree": 0}, "on_each_pair's_order": {"agree": 1, "disagree": 0}, "mean_difference": 0.06, "mean_absolute_difference_as_percent_of_the_mean_size": 24.5, "mean_absolute_difference_in_changes_between_members_as_percent_of_their_mean_size": 4.1}, "RPBE against r²SCAN+rVV10": {"on_each_member's_sign": {"agree": 1, "disagree": 1}, "on_each_pair's_order": {"agree": 1, "disagree": 0}, "mean_difference": 0.46, "mean_absolute_difference_as_percent_of_the_mean_size": 187.8, "mean_absolute_difference_in_changes_between_members_as_percent_of_their_mean_size": 53.1}}}]}